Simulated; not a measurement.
{"formula": "Pr3WO6(BO3)", "space_group": "P6_3", "property": "dielectric response", "method": {"name": "r²SCAN perturbation theory, at 0 K", "program": "our DFT code", "known_error": "In our tests against measurements, in r²SCAN, electronic permittivities under 5, in transition metals' compounds, were typically 10% off (4 crystals), and static ones under 20 were 4% off (85, mostly measured at room temperature); in oxides with 4f in the core, three electronic ones were within 7% and four static ones under 30 were 1 to 22% off."}, "notes": ["The indices and the reflectance, at normal incidence, hold well below the gap and above the vibrations, and the polarisability is by Clausius and Mossotti's relation. A single permittivity is a mean over directions, and the single index and the reflectance follow from the mean electronic permittivity. The principal indices are listed lowest first, and the birefringence is their spread.", "Tensors have x along a and y in the plane of a and b, and a Born tensor is that of the atom at its site's listed position, with a row for each direction of the field. An element's sites are numbered in the structure's order.", "The listed frequencies are harmonic, at Γ and transverse, with each degenerate set given once. Stability away from Γ wasn't calculated.", "The static permittivity is for a cell that keeps its shape, so it leaves out any part from a piezoelectric strain.", "The values leave out spin–orbit coupling.", "The remaining notes are on the crystal's structure and ground state.", "Pr is calculated as trivalent, with its 4f electrons held in the core, so their moment and levels are left out. Its PAW file is pslibrary's, regenerated with an added f projector that was set by agreement with VASP.", "Pr's filled 4f level can really lie above the anions' bands, and narrow the gap greatly.", "The gap in r²SCAN is usually too narrow, unless a real 4f level lies inside it.", "The ground state's values with spin–orbit coupling are our DFT code's without it, plus the changes that VASP finds in r²SCAN, since our DFT code can't add it with our PAW files that hold 4f electrons in the core."], "structure": {"cell": {"a": 8.774, "c": 5.578}, "sites": [["Pr", "6c", 0.0842, 0.3592, 0], ["W", "2b", "1/3", "2/3", 0.459], ["B", "2a", 0, 0, 0.3431], ["O", "6c", 0.0449, 0.1741, 0.3508], ["O", "6c", 0.1402, 0.6213, 0.2352], ["O", "6c", 0.2013, 0.7285, 0.6604]], "relaxed_in": "r²SCAN", "starting_structure": "a calculated one from the Materials Project"}, "values": {"static_permittivity": 14.6, "electronic_permittivity": 4.15, "ionic_permittivity": 10.4, "refractive_index": 2.04, "principal_refractive_indices": [2.031, 2.031, 2.048], "birefringence": 0.017, "reflectance_below_the_gap": 0.117, "electronic_polarisability_Å3_per_formula_unit": 22.7, "static_permittivity_tensor": [[13.5, 0, 0], [0, 13.5, 0], [0, 0, 16.7]], "electronic_permittivity_tensor": [[4.12, 0, 0], [0, 4.12, 0], [0, 0, 4.19]], "born_charges_e": [{"site": "Pr", "mean": 4.11, "tensor": [[4.04, 0.4, -0.06], [0.42, 4.17, -0.02], [-0.18, 0.37, 4.12]]}, {"site": "W", "mean": 6.36, "tensor": [[5.84, 0.09, 0], [-0.09, 5.84, 0], [0, 0, 7.41]]}, {"site": "B", "mean": 2.17, "tensor": [[2.86, -0.07, 0], [0.07, 2.86, 0], [0, 0, 0.8]]}, {"site": "O1", "mean": -2.12, "tensor": [[-2.13, 0.22, -0.17], [0.06, -2.64, 0.3], [-0.2, 0.25, -1.58]]}, {"site": "O2", "mean": -2.39, "tensor": [[-2.65, -0.2, -0.57], [-0.16, -1.94, -0.38], [-0.67, -0.38, -2.58]]}, {"site": "O3", "mean": -2.45, "tensor": [[-3.12, 0.31, 0.94], [0.42, -1.54, -1.01], [0.87, -0.78, -2.69]]}], "infrared_active_frequencies_cm-1": [80, 98, 129, 131, 160, 169, 189, 209, 227, 246, 247, 286, 296, 301, 384, 395, 486, 538, 551, 557, 608, 677, 686, 820, 938, 1307], "permittivity_that_each_adds": [0.34, 0.12, 0.79, 0.4, 1.03, 0.8, 0.2, 1.27, 0.0, 0.08, 0.5, 1.2, 0.02, 0.24, 1.21, 1.2, 0.19, 0.08, 0.01, 0.14, 0.07, 0.33, 0.05, 0.03, 0.0, 0.13], "other_optical_frequencies_cm-1": [91, 102, 111, 113, 118, 140, 176, 195, 209, 244, 248, 259, 285, 299, 336, 343, 391, 428, 485, 544, 560, 589, 594, 665, 782, 815, 928, 1256], "highest_polar_longitudinal_frequency_cm-1": 1342}, "ground_state": {"method": "r²SCAN", "program": "our DFT code", "energy_above_hull_meV_per_atom": 0, "magnetic_order_without_4f_moments": "none"}, "notes_on_the_results": {"notes": ["Of the 10.4 that the ions add to the mean permittivity, 1.27 comes from the vibration at 209 cm⁻¹ (kinetic energy 74% O and 15% Pr), 1.21 from that at 384 cm⁻¹ (85% O) and 1.20 from that at 286 cm⁻¹ (84% O and 10% Pr). The lowest vibration that adds 0.1 or more is at 80 cm⁻¹ (52% Pr and 44% O), and adds 0.34. The polar vibrations' mean frequency, weighted by what each adds and taken over inverse squares, is 191 cm⁻¹.", "The lowest optical vibration's kinetic energy is 52% Pr and 44% O, and the highest one's 74% B and 25% O."]}, "run_times": {"this_property": ["Our DFT code, r²SCAN DFPT Γ-point phonons, permittivity and Born charges with their ground state (28 atoms, 36 k-points, 4×4×4 k-mesh for the field's response in a reduced basis): 13 min on 16 vCPUs (AMD EPYC)."]}}